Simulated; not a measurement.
{"formula": "KYC8O8", "space_group": "P4/mcc", "property": "orbital make-up of the electronic states", "method": {"name": "r²SCAN, with Löwdin's projections of the states", "program": "our DFT code", "known_error": "In our tests on 61 crystals, our DFT code and VASP agreed within 0.05 eV on a centre and 1 point on a share nine times in ten, but another choice of orbitals often changes a share by 10 to 60% of itself, and typically moves a centre by 0.1 eV, or by 0.3 for an early metal's d and 0.7 for a metal's p."}, "notes": ["Our DFT code projects the states on free atoms' orbitals, made orthogonal by Löwdin's method, and our own script averages over energy, so counts and shares are approximate.", "A shell's centre is the mean energy of the middle 80% of its filled states, over all its element's atoms, and its marks are the means around their 10% and 90% points. Its count includes its share of the bonds, so a formally empty shell has one too.", "Energies are from the valence-band top, and states are counted down to −12 eV, or −17 for K 3p. A shell may have gaps between its marks, so its centre is a mean and needn't be a level. Weight in a distant band can pull a mark far out, and the centre too.", "The shares of the highest filled and the lowest empty state are means over any states that are degenerate with them. Those within 0.3 eV can differ, since a flatter band nearby can outweigh that state.", "The rest of the states lies in shells that aren't named, such as most elements' outer s, or in no orbital, as between the atoms. Most metals' empty p shells aren't projected on, so their neighbours' counts and shares take in part of that weight.", "The d shell of Y is wide enough to take in part of the neighbours' states, so its weight in the filled states can be too high.", "The remaining notes are on the crystal's structure and ground state.", "The gap in r²SCAN is typically 20 to 30% too narrow, by our tests."], "caution": "Some of these results are doubtful; see the notes after them.", "values": {"filled_shells": {"K 3p": {"electrons_per_atom": 6.0, "centre_eV": -12.73, "lower_mark_eV": -12.8, "upper_mark_eV": -12.7}, "Y 4d": {"electrons_per_atom": 1.1, "centre_eV": -5.46, "lower_mark_eV": -8.8, "upper_mark_eV": -0.8}, "C 2p": {"electrons_per_atom": 2.2, "centre_eV": -6.44, "lower_mark_eV": -10.1, "upper_mark_eV": -1.5}, "O 2p": {"electrons_per_atom": 4.7, "centre_eV": -4.6, "lower_mark_eV": -8.2, "upper_mark_eV": -1.1}}, "shares_within_0.3_eV_of_the_valence_band_top_percent": {"O 2p": 72, "C 2p": 24, "Y 4d": 1, "the rest": 3}, "shares_within_0.3_eV_of_the_conduction_band_bottom_percent": {"C 2p": 69, "O 2p": 21, "Y 4d": 6, "the rest": 4}, "shares_of_the_highest_filled_state_percent": {"O 2p": 74, "C 2p": 24, "the rest": 2}, "shares_of_the_lowest_empty_state_percent": {"C 2p": 71, "O 2p": 18, "Y 4d": 6, "the rest": 5}}, "structure": {"cell": {"a": 6.187, "c": 11.616}, "sites": [["K", "2a", 0, 0, 0.25], ["Y", "2c", 0.5, 0.5, 0.25], ["C", "16n", 0.098, 0.4341, 0.0631], ["O", "16n", 0.2148, 0.352, 0.1395]], "relaxed_in": "r²SCAN", "starting_structure": "a measured one from the Crystallography Open Database"}, "ground_state": {"method": "r²SCAN", "program": "our DFT code", "energy_above_hull_meV_per_atom": 336, "magnetic_order": "none"}, "notes_on_the_results": {"notes": ["What a shell has below the lowest energy that is counted, as in the 2s bands of N, O and F, is left out, so its count can be short. That limit may run through a band here, so the marks and centres of C 2p may depend on it.", "The highest energy at which K 3p holds most of the states is −12.68 eV, and the next band begins 1.85 eV above that."]}, "run_times": {"this_property": ["Our DFT code, r²SCAN single point with density of states (36 atoms, 48 k-points, 405-point k-mesh for the density of states): 22 s on 16 vCPUs (AMD EPYC)."]}}